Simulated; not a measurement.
{"formula": "TlAmS2", "space_group": "R-3m", "property": "altermagnetism and spin splitting", "method": {"name": "r²SCAN+rVV10", "program": "dft", "known_error": "Its classing of a given order agreed with a second analysis for all 137 antiferromagnets in our tests, so it is as sure as the calculated order and structure."}, "notes": ["These values belong to the calculated collinear order, which may well not be the real one, and another order would have others.", "The values leave out spin–orbit coupling.", "The remaining notes are on the crystal's structure and ground state.", "Nearly all the compounds of Am from which the hull is built are copies of like elements' compounds, so a missing competing phase is likelier than usual.", "A partly filled 5f shell has several states in r²SCAN, and a calculation can end in one that is up to 0.1 eV per atom above the lowest, with another gap and another ranking of the magnetic orders. In our tests against measurement, r²SCAN bound trivalent americium too weakly, by about 0.8 eV for each Am atom, and tetravalent by 0.4. So it can make americium divalent where it really isn't.", "The moments on americium are the spins alone, without the orbital moment. In trivalent americium, the usual kind, the orbital moment cancels the spin, so americium may really have no moment.", "r²SCAN puts the filled 5f levels of americium too high and the empty ones too low, which can close a gap.", "r²SCAN+rVV10 can give a metal moments that are too large, or that the real one lacks, and can choose the wrong order."], "caution": "The crystal's structure or ground state is in some doubt; see the notes after the results.", "structure": {"cell": {"a": 4.113, "c": 21.836}, "sites": [["Tl", "3a", 0, 0, 0], ["Am", "3b", 0, 0, 0.5], ["S", "6c", 0, 0, 0.2336]], "relaxed_in": "r²SCAN+rVV10", "starting_structure": "a guess, made by putting other elements into another crystal's structure, with its cell estimated from like compounds, by learned potentials and a fit to DFT's volumes"}, "values": {"is_altermagnet": false, "largest_spin_moment_within_a_sphere_μB": 5.89}, "ground_state": {"method": "r²SCAN+rVV10", "program": "dft", "energy_above_hull_meV_per_atom": 0, "magnetic_order": "antiferromagnetic", "kind_of_order_is_decided_in_this_method": false}, "notes_on_the_results": {"notes": ["In the calculated order, spins are parallel out to 7.12 Å, and opposed in all of the Am–Am pairs at 7.66 Å and in none at 8.23 Å. The real crystal's pattern can be another.", "It isn't an altermagnet, since a translation takes one spin's atoms to the other's, which makes the two spins' bands the same at every k-point. None of the orders that were searched is one.", "The remaining notes are on the crystal's structure and ground state.", "The magnetic order is undecided, since the lowest states are too close to rank with confidence."]}}